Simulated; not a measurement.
{"formula": "Mg3(PO4)2", "space_group": "P2_1/c", "property": "dielectric response", "method": {"name": "r²SCAN perturbation theory, at 0 K", "program": "dft", "known_error": "In our tests against measurements, in r²SCAN, electronic permittivities of main-group and closed-shell compounds were typically 4% too high (65 crystals), and static ones under 20 were 4% off (85, mostly measured at room temperature)."}, "notes": ["The indices and the reflectance, at normal incidence, hold well below the gap and above the vibrations, and the polarisability is by Clausius and Mossotti's relation. A single permittivity is a mean over directions, and the single index and the reflectance follow from the mean electronic permittivity. The principal indices are listed lowest first, and the birefringence is their spread.", "Tensors have x along a and y in the plane of a and b, and a Born tensor is that of the atom at its site's listed position, with a row for each direction of the field. An element's sites are numbered in the structure's order.", "The listed frequencies are harmonic, at Γ and transverse, with each degenerate set given once. Stability away from Γ wasn't calculated.", "The remaining notes are on the crystal's structure and ground state.", "The gap in r²SCAN is typically 20 to 30% too narrow, by our tests."], "structure": {"cell": {"a": 5.085, "b": 8.208, "c": 8.847, "beta": 120.93}, "sites": [["Mg", "2a", 0, 0, 0], ["Mg", "4e", 0.0119, 0.1435, 0.6077], ["P", "4e", 0.3364, 0.6952, 0.3011], ["O", "4e", 0.1825, 0.6354, 0.7395], ["O", "4e", 0.1922, 0.5753, 0.145], ["O", "4e", 0.26, 0.6449, 0.4417], ["O", "4e", 0.3172, 0.1988, 0.1233]], "relaxed_in": "r²SCAN", "starting_structure": "a measured one from the Crystallography Open Database"}, "values": {"static_permittivity": 5.24, "electronic_permittivity": 2.39, "ionic_permittivity": 2.85, "refractive_index": 1.55, "principal_refractive_indices": [1.541, 1.542, 1.556], "birefringence": 0.015, "reflectance_below_the_gap": 0.046, "electronic_polarisability_Å3_per_formula_unit": 12.0, "static_permittivity_tensor": [[5.25, 0, 0.22], [0, 5.12, 0], [0.22, 0, 5.35]], "electronic_permittivity_tensor": [[2.42, 0, -0.01], [0, 2.38, 0], [-0.01, 0, 2.38]], "born_charges_e": [{"site": "Mg1", "mean": 2.22, "tensor": [[2.2, 0.05, 0.11], [-0.05, 2.32, -0.22], [-0.12, 0.2, 2.14]]}, {"site": "Mg2", "mean": 2.0, "tensor": [[2.03, -0.04, -0.11], [-0.21, 2.04, -0.03], [-0.04, 0.02, 1.93]]}, {"site": "P", "mean": 3.3, "tensor": [[3.5, -0.06, -0.03], [-0.05, 3.13, 0.06], [0, -0.03, 3.27]]}, {"site": "O1", "mean": -1.56, "tensor": [[-1.37, -0.29, 0.04], [-0.35, -1.91, -0.4], [0.05, -0.39, -1.41]]}, {"site": "O2", "mean": -1.63, "tensor": [[-1.09, -0.08, 0.01], [-0.14, -1.8, -0.53], [-0.02, -0.5, -2.02]]}, {"site": "O3", "mean": -1.59, "tensor": [[-1.84, -0.15, 0.53], [-0.17, -1.34, 0.21], [0.57, 0.25, -1.59]]}, {"site": "O4", "mean": -1.63, "tensor": [[-2.33, 0.06, -0.49], [0.08, -1.28, -0.02], [-0.5, -0.09, -1.26]]}], "infrared_active_frequencies_cm-1": [107, 147, 160, 171, 214, 217, 231, 243, 257, 278, 282, 295, 300, 312, 332, 354, 360, 387, 388, 399, 418, 478, 479, 515, 525, 571, 582, 617, 620, 644, 663, 971, 985, 1022, 1031, 1057, 1074, 1080, 1089], "permittivity_that_each_adds": [0.01, 0.02, 0.01, 0.04, 0.05, 0.02, 0.02, 0.04, 0.1, 0.2, 0.07, 0.07, 0.21, 0.1, 0.38, 0.02, 0.04, 0.02, 0.28, 0.23, 0.15, 0.0, 0.07, 0.0, 0.0, 0.02, 0.06, 0.06, 0.12, 0.01, 0.0, 0.03, 0.01, 0.12, 0.05, 0.09, 0.0, 0.15, 0.0], "other_optical_frequencies_cm-1": [120, 135, 144, 175, 177, 180, 193, 226, 248, 250, 272, 280, 323, 355, 358, 366, 423, 425, 471, 477, 496, 506, 572, 576, 618, 621, 636, 652, 975, 989, 1020, 1069, 1075, 1090, 1109, 1146], "highest_polar_longitudinal_frequency_cm-1": 1192}, "measured": ["Measured: refractive index 1.544 (farringtonite, at 589 nm, middle principal value, natural mineral).", "Measured: refractive index 1.54 (farringtonite, at 589 nm, least principal value).", "Measured: static permittivity 5.9 (polycrystal, 96.51% dense, dielectric measurement at 1 MHz)."], "ground_state": {"method": "r²SCAN", "program": "dft", "energy_above_hull_meV_per_atom": 0, "magnetic_order": "none"}, "notes_on_the_results": {"notes": ["Of the 2.85 that the ions add to the mean permittivity, 0.38 comes from the vibration at 332 cm⁻¹ (kinetic energy 48% Mg and 48% O), 0.28 from that at 388 cm⁻¹ (73% Mg and 23% O) and 0.23 from that at 399 cm⁻¹ (66% Mg and 25% O). The lowest vibration that adds 0.1 or more is at 278 cm⁻¹ (78% Mg and 18% O), and adds 0.20. The polar vibrations' mean frequency, weighted by what each adds and taken over inverse squares, is 360 cm⁻¹. That leaves out those under 214 cm⁻¹, which together add only 0.07.", "The lowest optical vibration's kinetic energy is 63% O, 22% Mg and 14% P, and the highest one's 61% O and 38% P.", "The structure's symmetry forbids piezoelectricity."]}, "run_times": {"this_property": ["r²SCAN DFPT Γ-point phonons, permittivity and Born charges with their ground state (26 atoms, 36 k-points, 36-point k-mesh for the density and further k-points of its own for the field's response): 52 s on 16 vCPUs (AMD EPYC)."]}}